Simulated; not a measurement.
{"series": "Ions by the loss of SiH3 from SiHₙ(SiH3), in the gas", "what_changes": "the number of H ligands, n", "about": "These values are gathered from the members' own records, and the series may have further members that aren't given here. A pair of members is compared in the methods that have both. The methods disagree on it if two put it in opposite orders, each by more than any stated margin, and it's otherwise too close to tell if one is within that margin. Signs are counted likewise. A percentage is null where the mean size is within the margin. Agreement between methods doesn't show that they're right.", "quantities": [{"quantity": "the threshold at 0 K of dissociative attachment, with the electron on what is lost, in eV", "methods_and_checks": ["A threshold is the least energy that an electron has to bring for the parts at rest, with no barrier or resonance calculated, and a negative one means that the step gives out energy. Single points in PySCF, in a triple-zeta basis with diffuse functions (quadruple zeta for CCSD(T)), on ωB97X-D3(BJ) structures, with a shared spin–orbit shift and, unless the value is vertical, zero-point energy. A member may never have been made. Each ion has the lowest form that any start reached. Other isomers weren't searched for, and may lie lower. Thresholds of attachment aren't checked against measurements."], "members": [{"member": "e⁻ + Si(SiH3) → Si + SiH3⁻", "ωB97M-V": 1.09, "PBE0-D3(BJ)": 1.2, "r²SCAN-D4": 1.14, "B2GP-PLYP-D3(BJ)": 1.21, "CCSD(T)": 1.1}, {"member": "e⁻ + SiH3SiH → SiH + SiH3⁻", "ωB97M-V": 1.23, "PBE0-D3(BJ)": 1.27, "r²SCAN-D4": 1.21, "B2GP-PLYP-D3(BJ)": 1.32, "CCSD(T)": 1.24}, {"member": "e⁻ + Si2H5 → SiH2 + SiH3⁻", "ωB97M-V": 0.86, "PBE0-D3(BJ)": 1.29, "r²SCAN-D4": 1.37, "B2GP-PLYP-D3(BJ)": 1.22, "CCSD(T)": 1.01}], "agreement": {"margin": 0.05, "all methods": {"on_each_member's_sign": {"agree": 3, "disagree": 0}, "on_each_pair's_order": {"agree": 1, "disagree": 2}}, "PBE0-D3(BJ) against ωB97M-V": {"on_each_member's_sign": {"agree": 3, "disagree": 0}, "on_each_pair's_order": {"agree": 1, "disagree": 1, "too_close_to_tell": 1}, "mean_difference": 0.193, "mean_absolute_difference_as_percent_of_the_mean_size": 18.2, "mean_absolute_difference_in_changes_between_members_as_percent_of_their_mean_size": 105.4}, "r²SCAN-D4 against ωB97M-V": {"on_each_member's_sign": {"agree": 3, "disagree": 0}, "on_each_pair's_order": {"agree": 1, "disagree": 2}, "mean_difference": 0.18, "mean_absolute_difference_as_percent_of_the_mean_size": 18.2, "mean_absolute_difference_in_changes_between_members_as_percent_of_their_mean_size": 143.2}, "B2GP-PLYP-D3(BJ) against ωB97M-V": {"on_each_member's_sign": {"agree": 3, "disagree": 0}, "on_each_pair's_order": {"agree": 2, "disagree": 0, "too_close_to_tell": 1}, "mean_difference": 0.19, "mean_absolute_difference_as_percent_of_the_mean_size": 17.9, "mean_absolute_difference_in_changes_between_members_as_percent_of_their_mean_size": 73.0}, "CCSD(T) against ωB97M-V": {"on_each_member's_sign": {"agree": 3, "disagree": 0}, "on_each_pair's_order": {"agree": 3, "disagree": 0}, "mean_difference": 0.0567, "mean_absolute_difference_as_percent_of_the_mean_size": 5.3, "mean_absolute_difference_in_changes_between_members_as_percent_of_their_mean_size": 37.8}}}, {"quantity": "the threshold at 0 K of dissociative ionisation, in eV", "methods_and_checks": ["A threshold is the least energy that an electron has to bring for the parts at rest, with no barrier or resonance calculated, and a negative one means that the step gives out energy. Single points in PySCF, in a triple-zeta basis with diffuse functions (quadruple zeta for CCSD(T)), on ωB97X-D3(BJ) structures, with a shared spin–orbit shift and, unless the value is vertical, zero-point energy. A member may never have been made. Each ion has the lowest form that any start reached. Other isomers weren't searched for, and may lie lower. The check that follows covers only the members that are marked as within it. On 16 measured thresholds of dissociative ionisation (of halomethanes, three hydrides and three carbonyls), ωB97M-V is off by a mean of 0.25 eV (2.1%), which passes the limit of 3% that was set beforehand, as do its trends."], "members": [{"member": "e⁻ + Si(SiH3) → Si⁺ + SiH3 + 2 e⁻", "ωB97M-V": 10.43, "PBE0-D3(BJ)": 10.71, "r²SCAN-D4": 10.7, "B2GP-PLYP-D3(BJ)": 10.46, "CCSD(T)": 10.59}, {"member": "e⁻ + SiH3SiH → SiH⁺ + SiH3 + 2 e⁻", "ωB97M-V": 10.41, "PBE0-D3(BJ)": 10.66, "r²SCAN-D4": 10.68, "B2GP-PLYP-D3(BJ)": 10.43, "CCSD(T)": 10.53}, {"member": "e⁻ + Si2H5 → SiH2⁺ + SiH3 + 2 e⁻", "ωB97M-V": 11.35, "PBE0-D3(BJ)": 11.53, "r²SCAN-D4": 11.52, "B2GP-PLYP-D3(BJ)": 11.37, "CCSD(T)": 11.49}, {"member": "e⁻ + Si2H6 → SiH3⁺ + SiH3 + 2 e⁻", "ωB97M-V": 11.26, "PBE0-D3(BJ)": 11.38, "r²SCAN-D4": 11.35, "B2GP-PLYP-D3(BJ)": 11.22, "CCSD(T)": 11.32}], "agreement": {"margin": 0.05, "all methods": {"on_each_member's_sign": {"agree": 4, "disagree": 0}, "on_each_pair's_order": {"agree": 5, "disagree": 0, "too_close_to_tell": 1}}, "PBE0-D3(BJ) against ωB97M-V": {"on_each_member's_sign": {"agree": 4, "disagree": 0}, "on_each_pair's_order": {"agree": 5, "disagree": 0, "too_close_to_tell": 1}, "mean_difference": 0.208, "mean_absolute_difference_as_percent_of_the_mean_size": 1.9, "mean_absolute_difference_in_changes_between_members_as_percent_of_their_mean_size": 15.1}, "r²SCAN-D4 against ωB97M-V": {"on_each_member's_sign": {"agree": 4, "disagree": 0}, "on_each_pair's_order": {"agree": 5, "disagree": 0, "too_close_to_tell": 1}, "mean_difference": 0.2, "mean_absolute_difference_as_percent_of_the_mean_size": 1.8, "mean_absolute_difference_in_changes_between_members_as_percent_of_their_mean_size": 17.5}, "B2GP-PLYP-D3(BJ) against ωB97M-V": {"on_each_member's_sign": {"agree": 4, "disagree": 0}, "on_each_pair's_order": {"agree": 5, "disagree": 0, "too_close_to_tell": 1}, "mean_difference": 0.0075, "mean_absolute_difference_as_percent_of_the_mean_size": 0.3, "mean_absolute_difference_in_changes_between_members_as_percent_of_their_mean_size": 5.8}, "CCSD(T) against ωB97M-V": {"on_each_member's_sign": {"agree": 4, "disagree": 0}, "on_each_pair's_order": {"agree": 5, "disagree": 0, "too_close_to_tell": 1}, "mean_difference": 0.12, "mean_absolute_difference_as_percent_of_the_mean_size": 1.1, "mean_absolute_difference_in_changes_between_members_as_percent_of_their_mean_size": 8.8}}}, {"quantity": "the threshold at 0 K of dissociative attachment, with the electron on what remains, in eV", "methods_and_checks": ["A threshold is the least energy that an electron has to bring for the parts at rest, with no barrier or resonance calculated, and a negative one means that the step gives out energy. Single points in PySCF, in a triple-zeta basis with diffuse functions (quadruple zeta for CCSD(T)), on ωB97X-D3(BJ) structures, with a shared spin–orbit shift and, unless the value is vertical, zero-point energy. A member may never have been made. Each ion has the lowest form that any start reached. Other isomers weren't searched for, and may lie lower. Thresholds of attachment aren't checked against measurements."], "members": [{"member": "e⁻ + Si(SiH3) → Si⁻ + SiH3", "ωB97M-V": 1.26, "PBE0-D3(BJ)": 1.07, "r²SCAN-D4": 0.89, "B2GP-PLYP-D3(BJ)": 1.2, "CCSD(T)": 1.07}, {"member": "e⁻ + SiH3SiH → SiH⁻ + SiH3", "ωB97M-V": 1.55, "PBE0-D3(BJ)": 1.24, "r²SCAN-D4": 1.02, "B2GP-PLYP-D3(BJ)": 1.42, "CCSD(T)": 1.37}, {"member": "e⁻ + Si2H5 → SiH2⁻ + SiH3", "ωB97M-V": 1.33, "PBE0-D3(BJ)": 1.36, "r²SCAN-D4": 1.27, "B2GP-PLYP-D3(BJ)": 1.44, "CCSD(T)": 1.32}, {"member": "e⁻ + Si2H6 → SiH3⁻ + SiH3", "ωB97M-V": 1.84, "PBE0-D3(BJ)": 1.84, "r²SCAN-D4": 1.74, "B2GP-PLYP-D3(BJ)": 1.96, "CCSD(T)": 1.85}], "agreement": {"margin": 0.05, "all methods": {"on_each_member's_sign": {"agree": 4, "disagree": 0}, "on_each_pair's_order": {"agree": 5, "disagree": 1}}, "PBE0-D3(BJ) against ωB97M-V": {"on_each_member's_sign": {"agree": 4, "disagree": 0}, "on_each_pair's_order": {"agree": 5, "disagree": 1}, "mean_difference": -0.117, "mean_absolute_difference_as_percent_of_the_mean_size": 8.9, "mean_absolute_difference_in_changes_between_members_as_percent_of_their_mean_size": 61.7}, "r²SCAN-D4 against ωB97M-V": {"on_each_member's_sign": {"agree": 4, "disagree": 0}, "on_each_pair's_order": {"agree": 5, "disagree": 1}, "mean_difference": -0.265, "mean_absolute_difference_as_percent_of_the_mean_size": 17.7, "mean_absolute_difference_in_changes_between_members_as_percent_of_their_mean_size": 85.7}, "B2GP-PLYP-D3(BJ) against ωB97M-V": {"on_each_member's_sign": {"agree": 4, "disagree": 0}, "on_each_pair's_order": {"agree": 5, "disagree": 0, "too_close_to_tell": 1}, "mean_difference": 0.01, "mean_absolute_difference_as_percent_of_the_mean_size": 7.0, "mean_absolute_difference_in_changes_between_members_as_percent_of_their_mean_size": 46.9}, "CCSD(T) against ωB97M-V": {"on_each_member's_sign": {"agree": 4, "disagree": 0}, "on_each_pair's_order": {"agree": 5, "disagree": 0, "too_close_to_tell": 1}, "mean_difference": -0.0925, "mean_absolute_difference_as_percent_of_the_mean_size": 6.5, "mean_absolute_difference_in_changes_between_members_as_percent_of_their_mean_size": 39.3}}}]}